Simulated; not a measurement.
{"fragment": "Co(CH2CHCH2)(CO)3", "formula": "CoC6H5O3", "covered_by": "CH2CHCH2*, 4 in the cell, or 2.6 a nm²", "face": "CoSi(100)", "about": "Part of a network of reactions for the thermal atomic layer deposition of CoSi on itself. The slab was cut from the crystal at rev-vdW-DF2's lattice (a = 4.419 Å), and is 7.5 Å thick, with its lowest 50% of atoms held and Co and Si outermost. In rev-vdW-DF2 it had the lowest surface energy, by only 1 to 3%, of 29 endings of 6 low-index faces that aren't polar, each in its smallest cell, at chemical potentials midway between those of the film's equilibria with its two neighbouring solids. In rev-vdW-DF2's tests of this slab with Cl, CO and an adatom, a finer k-mesh than the energies' moved an energy of adsorption by up to 0.008 eV (0.5%), a wider cell (where the site was the same) by 0.005 eV (0.3%), and more held layers by 0.01 eV (0.7%), where the percentages are of those energies' mean size. The clean slab has no moment in rev-vdW-DF2, but r²SCAN+rVV10 has a magnetic state that is 20 meV an atom lower, which isn't used.", "method": "Plane-wave PAW DFT in our DFT code. rev-vdW-DF2 made the structures and vibrations, from starts that learned potentials proposed, and r²SCAN+rVV10, optB88-vdW and RPBE are single points on those structures. optB88-vdW is close kin to rev-vdW-DF2, so their agreement shows little. RPBE has no dispersion, so it binds large fragments too weakly, to the slab and to each other. A star marks what is adsorbed. Energies are electronic, with no zero-point energy unless they say so. PET-MAD ran with D3 dispersion. The slab is Co64Si64, with its lowest 64 atoms held, in a cell of 1.56 nm² by 27.5 Å, with a dipole correction. Its k-mesh is 2×2 shifted for structures and 2×2 shifted for energies, which are extrapolated from a Gaussian smearing of 0.2 eV. Each energy had a search for lower electronic states. rev-vdW-DF2's also tested for a magnet, and the other methods have spin only where it found one. In a bond or a structure the slab's atoms are marked (s) and the layer's (l), and z is from the slab's highest atom under the layer alone. Atoms count as bonded within 1.22 times the sum of their covalent radii plus 0.1 Å, and hollows of different stacking aren't told apart. Wavenumbers are with the slab held still, so by the reduced mass the stretch of a bond to one of its atoms is too low, by up to about half where that atom is much the lighter. The layer is held still too, so the stretch of a heavy atom's bond to one of its light atoms can be several times too low. The layer's copies are spectators, and whatever the equation names is added to them. Every structure has that same count, which stay whole on the slab but are arranged anew, and its energy is taken against the layer alone, as its own search arranged it, which needn't be the lowest way. What is added can squeeze the spectators into the rest of a small cell, which can cost more than on a wide face at this coverage. Only a metal atom that is added, bare or in a complex, may bond to spectators, and not if one of its ligands is their like. Any other bond to one counts as another species, and so as another step. Whether such a layer would form, or last at a process's temperature, isn't tested here.", "the_layer_alone_in_rev-vdW-DF2": {"copies_by_their_bonds": {"C to 1 Co (×2); C to 1 Si": 4}}, "known_errors": ["Against 9 binding energies of H, O and small molecules on Ru, Rh and Ir, derived from measurements, the mean absolute error was 0.33 eV (29% of the mean size) in rev-vdW-DF2, 0.49 (43%) in r²SCAN+rVV10, 0.33 (29%) in optB88-vdW and 0.29 (25%) in RPBE. In rev-vdW-DF2, all of them were too strong. RPBE's error is mostly that of NH₃ and two alkanes, which it binds too weakly or not at all. In rev-vdW-DF2, 7 differences between them of over 0.2 eV (0.61 on average) were 25% off, and 100% had the right sign. So rev-vdW-DF2 missed our pass mark (0.2 eV and 25%, with differences under 50% off and 85% right in sign). Trends between faces are barely tested. No measured case had a halogen, a precursor or a large ligand, or was on Mo or a compound.", "In all 26 whole reactions that were checked against tabulated enthalpies (of metal halides, carbonyls and RuO₄), all four methods put the way from the gaseous precursor to the film too far uphill, by a mean 1.6 to 1.9 eV a molecule (47% to 57% of the mean size). Their spread doesn't show this error, and how it's shared among the steps is unknown.", "That check is of clean faces. Among spectators only two values were checked, water's binding among O on Ru and CO's barrier to burning among O on Rh (with 0.44 of a layer, against the measured 0.5), and the mean absolute error was 0.18 eV (20% of the mean size) in rev-vdW-DF2, 0.33 (37%) in r²SCAN+rVV10, 0.18 (21%) in optB88-vdW and 0.27 (30%) in RPBE. These are too few for a pass.", "A lower arrangement may exist. A fragment that is no step's reactant has seldom had such a start.", "Of 161 random states and tops on covered faces, a search twice as long from another seed found one lower by over 0.1 eV for 29 (18%), by 1.12 eV at most, and only a higher one for 25. It found one for 1 of the 2 that had none.", "In 14 random cases with no spin in the narrower cells, VASP's r²SCAN+rVV10 gave the saddles' heights over their two ends within 0.008 eV of this program's on average (1.0% of their mean size), and 0.04 eV at worst."], "search": "The learned potential PET-MAD relaxed 56 starts, and then 32 changes to the lowest. The starts brought the free molecule down onto the layer or into a hole in it, or took its poses from the clean face, so a lower form may lie behind a barrier. Another learned potential relaxed the lowest again. DFT relaxed 4 of the proposed structures.", "reaction": "Co(CH2CHCH2)(CO)3(g) → Co(CH2CHCH2)(CO)3*", "its_energy_eV": {"covered": {"rev-vdW-DF2": -1.55, "r²SCAN+rVV10": -1.93, "optB88-vdW": -1.53, "RPBE": 1.28, "range": "3.21 eV, 204% of their mean size (0.40 eV without RPBE)", "signs": "differ, but only by RPBE's"}, "clean": {"rev-vdW-DF2": -2.01, "r²SCAN+rVV10": -2.34, "optB88-vdW": -1.94, "RPBE": -0.17}}, "rise_from_the_clean_face_eV": {"rev-vdW-DF2": 0.46, "r²SCAN+rVV10": 0.41, "optB88-vdW": 0.41, "RPBE": 1.45, "range": "1.04 eV, 152% of their mean size (0.05 eV without RPBE)", "signs": "agree"}, "in_rev-vdW-DF2": {"bonded": "Co to 1 Co and 1 Si; C to 1 Co (×2); C to 1 Co and 1 Si; O to 1 Si", "bonded_on_the_clean_face": "Co to 2 Co and 1 Si; C to 1 Co (×2); C to 1 Co and 1 Si; O to 1 Si", "bonds_to_the_slab_Å": {"Co1–Si(s)": [2.19], "Co1–Co(s)": [2.62], "C2–Co(s)": [2.08], "C10–Co(s)": [1.86], "C10–Si(s)": [2.39], "O11–Si(s)": [1.85], "C14–Co(s)": [1.81]}, "own_bonds_Å": {"Co1–C5": 2.18, "C2–C5": 1.46, "Co1–C7": 2.06, "C5–C7": 1.42, "Co1–C10": 1.85, "C10–O11": 1.28, "Co1–C12": 1.78, "C12–O13": 1.16, "Co1–C14": 2.16, "C14–O15": 1.18}, "bader_charge_e": -1.41, "bader_charges_e": {"Co1": 0.38, "C2": -0.15, "C5": -0.08, "C7": -0.12, "C10": 0.36, "O11": -1.3, "C12": 0.9, "O13": -1.13, "C14": 0.75, "O15": -1.12}, "work_function_eV": {"the_layer_alone": 4.15, "with_it": 4.38}, "to_the_nearest_spectators_Å": ["H6–H(l) 2.09", "O11–H(l) 2.15", "O11–H(l) 2.23"], "structure_Å": "Co1 0.00 0.00 1.68; C2 -1.95 2.29 2.03; H3 -3.00 2.48 2.28; H4 -1.37 3.21 2.10; C5 -1.43 1.18 2.82; H6 -2.19 0.46 3.14; C7 -0.15 1.07 3.43; H8 -0.04 0.38 4.26; H9 0.51 1.93 3.45; C10 0.99 1.41 1.02; O11 1.73 2.32 1.53; C12 -0.71 -1.47 2.38; O13 -1.06 -2.44 2.91; C14 1.72 -1.29 1.77; O15 2.26 -1.58 2.78; Si(s) -0.96 -0.49 -0.22; Co(s) 1.46 -1.35 -0.02; Co(s) -1.74 1.77 0.02; Co(s) 0.74 1.15 -0.80; Si(s) 2.48 2.94 -0.05; H(l) -3.12 -0.93 1.90; H(l) 3.18 0.82 2.05; H(l) 0.46 4.03 2.19"}, "doubts": ["Some of these results are doubtful; see the notes after them."], "notes_on_the_results": {"doubts": ["Co(CH2CHCH2)(CO)3* on the clean face has a moment, but r²SCAN+rVV10 would make the whole slab a magnet. So that method ran without spin, and its energy includes rev-vdW-DF2's change with spin, of -0.00 eV.", "In rev-vdW-DF2 2 of 6 starts of Co(CH2CHCH2)(CO)3* on the clean face didn't stay as they were. The lowest of those became Co(CH2CHCH2)(CO)2* + CO*, 0.00 eV below the given state, which may be short-lived."]}, "run_times": ["a search for a fragment's layers with the learned potential PET-MAD (208 atoms): 5,453 s on 16 vCPUs (AMD EPYC).", "anneals by molecular dynamics, and relaxations with a learned potential, and not DFT (160 atoms): 118 s on one shared H100.", "relaxations with a learned potential, and not DFT, 2 runs (160 to 175 atoms): 1 to 3 s each on one shared H100.", "rev-vdW-DF2 relaxation of a slab in our DFT code, 8 runs (160 to 175 atoms): 138 to 1,767 s each on 16 vCPUs (AMD EPYC, Intel Xeon).", "rev-vdW-DF2 single point on a slab in our DFT code, with a search for lower electronic states, 6 runs (160 to 175 atoms): 52 to 3,688 s each on 16 vCPUs (AMD EPYC, Intel Xeon).", "a search for a fragment's poses with the learned potential PET-MAD (143 atoms): 3,067 s on 16 vCPUs (AMD EPYC).", "a search for a fragment's poses among spectators with the learned potential PET-MAD (175 atoms): 1,804 s on 16 vCPUs (Intel Xeon).", "r²SCAN+rVV10 single point on a slab in our DFT code, with a search for lower electronic states, 4 runs (160 to 175 atoms): 211 to 1,060 s each on 16 vCPUs (AMD EPYC).", "optB88-vdW single point on a slab in our DFT code, with a search for lower electronic states, 4 runs (160 to 175 atoms): 58 to 173 s each on 16 vCPUs (AMD EPYC, Intel Xeon).", "RPBE single point on a slab in our DFT code, with a search for lower electronic states, 4 runs (160 to 175 atoms): 39 to 199 s each on 16 vCPUs (AMD EPYC, Intel Xeon).", "rev-vdW-DF2 force constants of an adsorbate by finite differences in our DFT code, 3 runs (175 atoms): 899 to 1,185 s each on 16 vCPUs (AMD EPYC).", "rev-vdW-DF2 relaxation with a molecule's height held in our DFT code, with the learned potential PET-MAD choosing the steps, 2 runs (175 atoms): 910 to 1,312 s each on 16 vCPUs (AMD EPYC, Intel Xeon)."]}